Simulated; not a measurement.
{"step": "Cu(C2H5)* → Cu* + C2H5*", "face": "θ-CuAl₂(101)", "about": "Part of a network of reactions for the thermal atomic layer deposition of CuAl2 on itself. The slab was cut from the crystal at rev-vdW-DF2's lattice (a = 6.044, c = 4.870 Å), and is 6.3 Å thick, with its lowest 42% of atoms held and Al and Cu outermost. In rev-vdW-DF2 its surface energy is 20% above that of the lowest face that was tried, (001), at chemical potentials midway between those of the film's equilibria with its two neighbouring solids. In rev-vdW-DF2's tests of this slab with Cl, CO and an adatom, a finer k-mesh than the energies' moved an energy of adsorption by up to 0.03 eV (2.5%), a wider cell (where the site was the same) by 0.01 eV (1.1%), and more held layers by 0.11 eV (10.4%), where the percentages are of those energies' mean size. By rev-vdW-DF2's static energies this ending would take up more Al even at the film's Al-poor limit, so a lone fragment here binds to a face that would probably be partly covered. The film is taken to be this form of the crystal, though it may grow in another, or be amorphous.", "method": "Plane-wave PAW DFT in our DFT code. rev-vdW-DF2 made the structures and vibrations, from starts that learned potentials proposed, and r²SCAN+rVV10, optB88-vdW and RPBE are single points on those structures. optB88-vdW is close kin to rev-vdW-DF2, so their agreement shows little, and RPBE has no dispersion, so it binds large fragments too weakly. A star marks what is adsorbed. Each fragment is alone in its cell on a clean face, where a film that grows is crowded and rough. Energies are electronic, with no zero-point energy unless they say so. The slab is Al48Cu24, with its lowest 30 atoms held, in a cell of 1.41 nm² by 22.5 Å, with a dipole correction. Its k-mesh is 2×2 shifted for structures and 3×3 shifted for energies, which are extrapolated from a Gaussian smearing of 0.2 eV. Each energy had a search for lower electronic states. rev-vdW-DF2's also tested for a magnet, and the other methods have spin only where it found one. Wavenumbers are with the slab held still, so by the reduced mass the stretch of a bond to one of its atoms is too low, by up to about half where that atom is much the lighter. Reactants and products are each at their lowest found, and apart, from runs that aren't among those timed here. Atoms count as bonded within 1.22 times the sum of their covalent radii plus 0.1 Å, and hollows of different stacking aren't told apart.", "search": "The learned potential PET-MAD began 18 scans and 40 guesses with the bonds half made, and refined the lowest, which it also tried at 24 other places. Another learned potential climbed from 32 copies of the lowest tops. DFT tried 3 of the lowest paths, and a lower one may exist. Moves between sites and conformers are taken to be faster than the step. One calculator jumped between all these structures, which is the likely cause of any warning on its trajectory's energy.", "known_errors": ["Against 15 barriers of small molecules on Ru, Rh, Ir and NiAl, derived from measurements (three are those of functionals that match molecular beams, one of them RPBE), the mean absolute error was 0.41 eV (46% of the mean size) in rev-vdW-DF2, 0.50 (55%) in r²SCAN+rVV10, 0.35 (39%) in optB88-vdW and 0.16 (18%) in RPBE. On average rev-vdW-DF2 put the 7 from the gas 0.56 eV (77%) too low, the 5 splittings on the surface 0.29 eV (31%) too low and the 3 recombinations 0.28 eV (22%) too high. In rev-vdW-DF2, 29 differences between them of over 0.2 eV (0.87 on average) were 58% off, and 86% had the right sign. So rev-vdW-DF2 missed our pass mark (0.2 eV and 25%, with differences under 50% off and 85% right in sign). RPBE met it. Trends between faces are barely tested. No measured case had a halogen, a precursor or a large ligand, or was on Mo or a silicide.", "In all 26 whole reactions that were checked against tabulated enthalpies (of metal halides, carbonyls and RuO₄), all four methods put the way from the gaseous precursor to the film too far uphill, by a mean 1.6 to 1.9 eV a molecule (47% to 57% of the mean size). Their spread doesn't show this error, and how it's shared among the steps is unknown.", "A random 162 steps were searched again on PET-MAD alone, about three times as hard and from another seed. In rev-vdW-DF2 its top was over 0.1 eV lower (about 14% of a typical barrier) in 24, and that much higher in 11. Only 10 of the lower ones were converged saddles that lead to the products, and those were at most 0.5 eV lower.", "As a test of the program alone, VASP made r²SCAN+rVV10 single points on the same structures for 1099 steps of smaller fragments without spin. Its barriers differed from our DFT code's by a mean 0.004 eV (0.6% of their mean size), and by at most 0.03."], "outcome": "The top is a saddle that was converged on DFT's forces, with a negative curvature along its mode. DFT relaxations from its two sides gave the structures before and after it. Those could stop at 0.05 eV/Å, so either may be a shelf and no true minimum.", "top_above_the_reactants_eV": {"rev-vdW-DF2": 0.02, "r²SCAN+rVV10": 0.06, "optB88-vdW": -0.01, "RPBE": -0.03, "range": "0.09 eV, of values near zero (0.07 eV without RPBE)"}, "reaction_energy_eV": {"rev-vdW-DF2": -0.26, "r²SCAN+rVV10": -0.23, "optB88-vdW": -0.29, "RPBE": -0.36, "range": "0.13 eV, 46% of their mean size (0.06 eV without RPBE)", "signs": "agree"}, "rates": {"about": "By transition-state theory, at kT/h over the highest in free energy of the top and the two sides, with no tunnelling, diffusion or count of equivalent paths. Where two fragments meet, a constant is per site, and is to be multiplied by both coverages. The adsorbate's atoms vibrate harmonically on a rigid slab, with imaginary modes and those under 50 cm⁻¹ raised to that, which understates the entropy of what is loosely bound.", "°C": [200, 300, 400], "forward": {"rev-vdW-DF2_zero_point_change_to_the_top_eV": -0.01, "rev-vdW-DF2_prefactor_over_the_top_at_300_°C_per_s": "3.1e+12", "log10_rate_constant_per_s": {"rev-vdW-DF2": [12.4, 12.4, 12.4], "r²SCAN+rVV10": [11.9, 12.0, 12.1], "optB88-vdW": [12.7, 12.6, 12.6], "RPBE": [12.8, 12.8, 12.7], "range": [0.9, 0.8, 0.6], "range_without_RPBE": [0.8, 0.6, 0.5]}}, "backward": {"rev-vdW-DF2_zero_point_change_to_the_top_eV": -0.02, "rev-vdW-DF2_prefactor_over_the_top_at_300_°C_per_s": "2.0e+12", "log10_rate_constant_per_s": {"rev-vdW-DF2": [9.5, 10.0, 10.4], "r²SCAN+rVV10": [9.4, 9.9, 10.3], "optB88-vdW": [9.5, 10.0, 10.3], "RPBE": [8.9, 9.5, 10.0], "range": [0.6, 0.5, 0.4], "range_without_RPBE": [0.1, 0.1, 0.1]}}}, "in_rev-vdW-DF2": {"apart": {"Cu(C2H5)*": "Cu to 5 Al and 1 Cu; C to 1 Al", "Cu*": "Cu to 5 Al and 1 Cu", "C2H5*": "C to 1 Al"}, "along_the_path": {"before": {"eV_against_the_top_on_the_structures_mesh": -0.03, "parting_Cu1–C2_Å": 2.35, "bonded": "Cu to 5 Al and 1 Cu; C to 1 Al"}, "top": {"eV_against_the_top_on_the_structures_mesh": 0.0, "parting_Cu1–C2_Å": 2.78, "bonded": "Cu to 5 Al and 1 Cu; C to 1 Al"}, "after": {"eV_against_the_top_on_the_structures_mesh": -0.25, "parting_Cu1–C2_Å": 4.16, "bonded": "Cu to 5 Al and 2 Cu; C to 1 Al"}}, "at_the_top": {"bonds_to_the_slab_Å": {"Cu1–Al(s)": [2.36, 2.56, 2.59, 2.6, 2.66], "Cu1–Cu(s)": [2.54], "C2–Al(s)": [2.03]}, "own_bonds_Å": {"C2–H3": 1.12, "C2–H4": 1.1, "C2–C5": 1.53, "C5–H6": 1.1, "C5–H7": 1.1, "C5–H8": 1.1}, "bader_charge_e": -1.54, "bader_charges_e": {"Cu1": -0.89, "C2": -0.63, "H3": -0.04, "H4": 0.0, "C5": 0.03, "H6": -0.01, "H7": -0.0, "H8": -0.01}, "work_function_eV": {"clean": 4.6, "with_it": 4.42}, "d_band_centre_of_the_bonded_atoms_when_clean_eV": -3.3, "largest_move_of_a_slab_atom_Å": 0.24, "wavenumbers_cm-1": "37i 51 98 106 119 159 191 213 415 519 875 925 970 1146 1190 1346 1358 1436 1443 2750 2920 2924 2982 2990", "structure_Å": "Cu1 0.00 0.00 0.22; C2 -1.42 -1.67 1.93; H3 -0.53 -1.01 2.10; H4 -1.02 -2.68 2.10; C5 -2.51 -1.31 2.95; H6 -3.36 -2.01 2.88; H7 -2.13 -1.34 3.98; H8 -2.91 -0.30 2.77; Al(s) 0.43 0.47 -2.05; Al(s) -1.66 1.85 -0.57; Al(s) 1.47 -2.01 -0.71; Cu(s) 2.47 0.30 -0.25; Al(s) 1.04 2.33 0.07; Al(s) -2.10 -1.51 0.03"}}, "run_times": ["a search for a fragment's poses with the learned potential PET-MAD (80 atoms): 772 s on 16 vCPUs (AMD EPYC).", "a search for a step's saddles with the learned potential PET-MAD (80 atoms): 1,008 s on 16 vCPUs (AMD EPYC).", "rev-vdW-DF2 search for a saddle and its ends in our DFT code, with the learned potential PET-MAD choosing the steps, 2 runs (80 atoms): 315 to 501 s each on 16 vCPUs (AMD EPYC).", "rev-vdW-DF2 relaxation of a slab in our DFT code (72 atoms): 53 s on 16 vCPUs (Intel Xeon).", "rev-vdW-DF2 single point on a slab in our DFT code, with a search for lower electronic states, 3 runs (72 to 80 atoms): 18 to 276 s each on 16 vCPUs (AMD EPYC, Intel Xeon).", "r²SCAN+rVV10 single point on a slab in our DFT code, with a search for lower electronic states, 2 runs (72 to 80 atoms): 152 to 155 s each on 16 vCPUs (AMD EPYC, Intel Xeon).", "optB88-vdW single point on a slab in our DFT code, with a search for lower electronic states, 2 runs (72 to 80 atoms): 28 to 44 s each on 16 vCPUs (AMD EPYC).", "RPBE single point on a slab in our DFT code, with a search for lower electronic states, 2 runs (72 to 80 atoms): 21 to 67 s each on 16 vCPUs (AMD EPYC, Intel Xeon).", "searches for saddles and their ends with a learned potential, and not DFT (80 atoms): 38 s on one shared H100.", "rev-vdW-DF2 force constants of an adsorbate by finite differences in our DFT code, 2 runs (80 atoms): 290 to 295 s each on 16 vCPUs (AMD EPYC)."]}